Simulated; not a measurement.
{"formula": "TlPt3O4", "space_group": "Fm-3m", "property": "orbital make-up of the electronic states", "method": {"name": "r²SCAN, with Löwdin's projections of the states", "program": "our DFT code", "known_error": "In our tests on 61 crystals, our DFT code and VASP agreed within 0.05 eV on a centre and 1 point on a share nine times in ten, but another choice of orbitals often changes a share by 10 to 60% of itself, and typically moves a centre by 0.1 eV, or by 0.3 for an early metal's d and 0.7 for a metal's p."}, "notes": ["Our DFT code projects the states on free atoms' orbitals, made orthogonal by Löwdin's method, and our own script averages over energy, so counts and shares are approximate.", "A shell's centre is the mean energy of the middle 80% of its filled states, over all its element's atoms, and its marks are the means around their 10% and 90% points. Its count includes its share of the bonds, so a formally empty shell has one too.", "What a shell has below the lowest energy that is counted, as in the 2s bands of N, O and F, is left out, so its count can be short.", "Energies are from the valence-band top, and states are counted down to −12 eV, or −17 for Tl 6s. A shell may have gaps between its marks, so its centre is a mean and needn't be a level. Weight in a distant band can pull a mark far out, and the centre too.", "The shares of the highest filled and the lowest empty state are means over any states that are degenerate with them. Those within 0.3 eV can differ, since a flatter band nearby can outweigh that state.", "The rest of the states lies in shells that aren't named, such as most elements' outer s, or in no orbital, as between the atoms. Most metals' empty p shells aren't projected on, so their neighbours' counts and shares take in part of that weight.", "These states are calculated without spin–orbit coupling, which would split Pt 5d and Tl 6p.", "The remaining notes are on the crystal's structure and ground state.", "In our tests on compounds of Rh, Ir, Pd, Pt or Au with oxygen or a halogen, the gap in r²SCAN was typically 30 to 50% narrower than HSE06's, which may itself be too wide.", "With spin–orbit coupling a gap in r²SCAN is usually too narrow, so it needn't be nearer the real one than the gap without."], "structure": {"cell": {"a": 9.686}, "sites": [["Tl", "4a", 0, 0, 0], ["Tl", "4b", 0.5, 0.5, 0.5], ["Pt", "24d", 0, 0.25, 0.25], ["O", "32f", 0.1426, 0.1426, 0.1426]], "relaxed_in": "r²SCAN", "starting_structure": "a calculated one from the Materials Project"}, "values": {"filled_shells": {"Tl 6s": {"electrons_per_atom": 1.5, "centre_eV": -4.32, "lower_mark_eV": -7.7, "upper_mark_eV": -0.6}, "Tl 6p": {"electrons_per_atom": 0.9, "centre_eV": -3.33, "lower_mark_eV": -7.0, "upper_mark_eV": -0.8}, "Pt 5d": {"electrons_per_atom": 8.3, "centre_eV": -2.22, "lower_mark_eV": -6.6, "upper_mark_eV": -0.5}, "O 2p": {"electrons_per_atom": 4.9, "centre_eV": -5.15, "lower_mark_eV": -7.5, "upper_mark_eV": -1.2}}, "shares_within_0.3_eV_of_the_valence_band_top_percent": {"Pt 5d": 65, "O 2p": 25, "Tl 6s": 2, "Tl 6p": 2, "the rest": 6}, "shares_within_0.3_eV_of_the_conduction_band_bottom_percent": {"Pt 5d": 42, "Tl 6p": 25, "O 2p": 15, "Tl 6s": 3, "the rest": 15}, "shares_of_the_highest_filled_state_percent": {"Pt 5d": 64, "O 2p": 31, "Tl 6p": 3, "the rest": 2}, "shares_of_the_lowest_empty_state_percent": {"Tl 6p": 42, "Pt 5d": 23, "O 2p": 12, "Tl 6s": 5, "the rest": 19}}, "ground_state": {"method": "r²SCAN", "program": "our DFT code", "energy_above_hull_meV_per_atom": 0, "magnetic_order": "none"}, "run_times": {"this_property": ["Our DFT code, r²SCAN single point with density of states (16 atoms, 5×5×5 k-mesh, 10×10×10 k-mesh for the density of states): 6 s on 16 vCPUs (AMD EPYC)."]}}